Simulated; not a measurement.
{"formula": "Y3Au2Ga7", "space_group": "Cmmm", "property": "electric field gradients and quadrupole couplings", "method": {"name": "r²SCAN", "program": "dft", "known_error": "These runs use's own PAW data, which differ from the ground state's."}, "notes": ["The gradients are for atoms at rest. Vzz is the tensor's principal value of largest size. A coupling is the size of eQVzz/h, for the isotope's tabulated quadrupole moment Q (Stone, IAEA, INDC(NDS)-0833, 2021). A site's number counts its element's sites in the structure's order.", "Spin–orbit coupling is left out, which can move the gradients at and beside Au. In our tests it moved some heavy elements' by next to nothing, and Bi's in Bi₂Se₃ by over half."], "caution": "Some of these results are doubtful; see the notes after them.", "structure": {"cell": {"a": 4.203, "b": 26.902, "c": 4.206}, "sites": [["Y", "2a", 0, 0, 0], ["Y", "4j", 0, 0.3155, 0.5], ["Au", "4i", 0, 0.135, 0], ["Ga", "2c", 0.5, 0, 0.5], ["Ga", "4i", 0, 0.227, 0], ["Ga", "4i", 0, 0.4199, 0], ["Ga", "4j", 0, 0.0801, 0.5]], "relaxed_in": "r²SCAN", "starting_structure": "a calculated one from the Alexandria database"}, "values": {"sites": {"Y1": {"Vzz_1e21_V_per_m2": 2.3, "asymmetry": 0.0}, "Y2": {"Vzz_1e21_V_per_m2": 1.06, "asymmetry": 0.84}, "Au": {"Vzz_1e21_V_per_m2": -5.09, "asymmetry": 0.69, "Vzz_axis": "along b (towards a neighbouring Ga)", "isotope": "197Au", "quadrupole_coupling_size_MHz": 67.3, "highest_NQR_line_MHz": 36.2}, "Ga1": {"Vzz_1e21_V_per_m2": 5.2, "asymmetry": 0.02, "isotope": "69Ga", "quadrupole_coupling_size_MHz": 21.5, "highest_NQR_line_MHz": 10.7}, "Ga2": {"Vzz_1e21_V_per_m2": -1.7, "asymmetry": 0.27, "isotope": "69Ga", "quadrupole_coupling_size_MHz": 7.01, "highest_NQR_line_MHz": 3.55}, "Ga3": {"Vzz_1e21_V_per_m2": 8.4, "asymmetry": 0.07, "isotope": "69Ga", "quadrupole_coupling_size_MHz": 34.7, "highest_NQR_line_MHz": 17.4}, "Ga4": {"Vzz_1e21_V_per_m2": 8.6, "asymmetry": 0.16, "isotope": "69Ga", "quadrupole_coupling_size_MHz": 35.6, "highest_NQR_line_MHz": 17.9}}}, "ground_state": {"method": "r²SCAN", "program": "dft", "energy_above_hull_meV_per_atom": 46, "magnetic_order": "none"}, "notes_on_the_results": {"notes": ["At Au, a coarser mesh of k-points changes the gradient by 8%.", "By Löwdin's projections in the DFT code, Au's d orbitals hold 9.51 electrons, and dxy + dx²−y² − (dxz + dyz)/2 − dz² is +0.01, with z along the axis of Vzz. These counts move charge from anions to cations, so they compare only between sites with like neighbours, and to about 0.03 electron. A positive imbalance makes Vzz more positive, but uneven p orbitals, which aren't counted, often outweigh it.", "The gradient at Au is less sure than the known error says. Those of linear gold(I) were 11 to 38% too small, and those of square-planar gold(III) up to 1.9 mm/s off, most of all where the measured one is near zero.", "At Y1, Y2, Ga1, Ga2, Ga3 and Ga4, a coarser mesh of k-points may change the gradient by up to a quarter, or by 0.04 × 10²¹ V/m² where it is small.", "Where the asymmetry is near 1, Vzz's sign and axis say little."]}, "run_times": {"this_property": ["r²SCAN single point with electric field gradients (12 atoms, 810 k-points): 2.4 min on 4 vCPUs (Intel Xeon).", "r²SCAN single point with electric field gradients on a coarser k-mesh as a check (12 atoms, 480 k-points): 59 s on 4 vCPUs (Intel Xeon).", "r²SCAN single point (12 atoms, 384 k-points): 57 s on 16 vCPUs (AMD EPYC).", "Together these used 29 vCPU-minutes."]}}